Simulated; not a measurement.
{"formula": "TlPdF6", "space_group": "P-1", "property": "band gap", "method": {"name": "HSE06, without phonons or spin–orbit coupling", "program": "dft", "known_error": "In our one test on a magnet of a 4d or 5d metal HSE06's gap was about 2 eV wider than the measured one, and in 44 magnetic insulators of 3d metals it missed by 0.7 eV on average."}, "notes": ["Whether the gap is direct is judged in the zone of the magnetic cell, which is twice as large as the crystal's primitive cell and folds its bands.", "Spin–orbit coupling, which is left out, may narrow this gap.", "In our tests on 202 insulators with thallium, it took 0.15 eV off the gap in the median, and up to 1.0.", "The remaining notes are on the crystal's structure and ground state.", "r²SCAN can choose the wrong magnetic order, or give one to a crystal that really has none."], "structure": {"cell": {"a": 5.047, "b": 5.141, "c": 5.675, "alpha": 66, "beta": 63.91, "gamma": 62.34}, "sites": [["Tl", "1a", 0, 0, 0], ["Pd", "1h", 0.5, 0.5, 0.5], ["F", "2i", 0.1089, 0.4238, 0.7401], ["F", "2i", 0.2551, 0.9082, 0.2489], ["F", "2i", 0.4367, 0.731, 0.7336]], "relaxed_in": "r²SCAN", "starting_structure": "a calculated one from the Alexandria database"}, "values": {"band_gap_eV": 2.31, "gap_type": "direct", "least_direct_gap_eV": 2.31, "band_gap_with_spin_orbit_eV": null, "sizes_of_the_largest_moments_within_atomic_spheres_μB": {"Pd": 0.63}}, "ground_state": {"method": "r²SCAN", "program": "dft", "energy_above_hull_meV_per_atom": 44, "band_gap_eV": 0.84, "band_gap_with_spin_orbit_eV": 0.83, "magnetic_order": "antiferromagnetic"}, "notes_on_the_results": {"notes": ["HSE06 with spin–orbit coupling isn't set up here for magnets. The change that the coupling makes in r²SCAN would leave a gap of 2.30 eV, but what it does to this partly filled shell there needn't hold in HSE06."]}, "run_times": {"this_property": ["HSE06 single point (16 atoms, 32 k-points, spin-polarised): 19 s on 16 vCPUs (AMD EPYC)."]}}